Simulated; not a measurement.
{"formula": "V4GaSiN2", "space_group": "P-6m2", "property": "relaxed structure and formation energy", "method": {"name": "r²SCAN", "program": "dft", "known_error": "On magnetic metals in our tests, it missed measured formation enthalpies by 0.08 eV per atom and volumes by 2% on average. Its competing phases and elements may have used any of our builds. Put on one zero, their energies agreed within 0.13 meV per atom in nine of ten, but about one magnetic run in fifty ended in another state."}, "notes": ["A learned potential took the relaxation's first steps, and DFT finished it. No distortion of lower symmetry was looked for, except any that an order of spins or orbitals brings, so the crystal may be unstable against one.", "The hull is built from a list of measured and predicted phases of these elements, in the same method. Most of those were relaxed by a learned potential and then loosely by DFT, which in a few left the potential's cell as it was.", "In our tests the cohesive energies of 22 transition metals missed by 0.4 eV per atom on average, and a compound carries its elements' errors in proportion.", "The states at the Fermi level are averaged over about 0.1 eV.", "A label such as V1 counts that element's sites, in the structure's order.", "The formation energy is relative to bcc V, α-Ga, diamond Si and N₂ molecules.", "Our list of phases has no other structure of this formula, so none was compared."], "caution": "Some of these results are doubtful; see the notes after them.", "structure": {"cell": {"a": 2.873, "c": 12.75}, "sites": [["V", "2g", 0, 0, 0.3461], ["V", "2h", "1/3", "2/3", 0.1669], ["Ga", "1a", 0, 0, 0], ["Si", "1d", "1/3", "2/3", 0.5], ["N", "2i", "2/3", "1/3", 0.2555]], "relaxed_in": "r²SCAN", "before_relaxation": {"source": "a calculated one from the Open Quantum Materials Database", "space_group": "P-6m2", "cell": {"a": 2.912, "c": 12.398}, "sites": [["V", "2g", 0, 0, 0.3457], ["V", "2h", "1/3", "2/3", 0.1703], ["Ga", "1a", 0, 0, 0], ["Si", "1d", "1/3", "2/3", 0.5], ["N", "2i", "2/3", "1/3", 0.2561]]}}, "values": {"formation_energy_eV_per_atom": -0.855, "energy_above_hull_meV_per_atom": 92, "cohesive_energy_eV_per_atom": 5.33, "band_gap_eV": 0.0, "states_at_fermi_level_per_eV_per_atom": 0.7, "unenhanced_sommerfeld_coefficient_mJ_per_K2_per_mol_of_atoms": 1.65, "density_g_per_cm3": 6.01, "volume_Å3_per_atom": 11.39, "magnetic_order": "antiferromagnetic", "kind_of_order_is_decided_in_this_method": true, "net_moment_μB_per_formula_unit": 0.0, "dimensions_of_bonding": 3, "is_polar": false, "nearest_neighbours_Å": {"V–N": 2.01, "V–Si": 2.57, "V–Ga": 2.7}, "neighbours": {"V1": "3 N at 2.02 Å, 3 Si at 2.57 Å and 9 V (3 at 2.82 and 6 at 2.87 Å)", "V2": "3 N at 2.01 Å, 3 Ga at 2.70 Å and 9 V (3 at 2.82 and 6 at 2.87 Å)", "Ga": "6 V at 2.70 Å and 6 Ga at 2.87 Å [anticuboctahedron]", "Si": "6 V at 2.57 Å and 6 Si at 2.87 Å [anticuboctahedron]", "N": "6 V (3 at 2.01 and 3 at 2.02 Å) [NV₆ octahedron]"}, "lowest_mixture_of_other_formulas": [{"formula": "VN", "space_group": "P-6m2", "share_of_atoms": 0.433, "formation_energy_eV_per_atom": -1.355, "structure_is_from": "the Materials Project"}, {"formula": "V10Si6N", "space_group": "P-31m", "share_of_atoms": 0.354, "formation_energy_eV_per_atom": -0.751, "structure_is_by_analogy": true}, {"formula": "V2Ga5", "space_group": "P4/mbm", "share_of_atoms": 0.175, "formation_energy_eV_per_atom": -0.305, "structure_is_from": "the Materials Project"}, {"formula": "V2N", "space_group": "P-31m", "share_of_atoms": 0.037, "formation_energy_eV_per_atom": -1.094, "structure_is_from": "the Materials Project"}], "energy_above_that_mixture_meV_per_atom": 92}, "notes_on_the_results": {"notes": ["Through its 3 N, each V shares edges with 3 V, and corners with 9 V (V–N–V 91 to 179°). That count leaves out Ga and Si.", "DFT often gives a metal weak moments that the real one lacks, so this one's may not be real.", "In its magnetic order, a distortion strains the crystal by up to 0.6% and shifts atoms by up to 0.01 Å, which is averaged out in the structure that is given."]}, "run_times": {"relaxation_and_ground_state": ["The learned potential PET-OMat, first guess at the structure, which DFT may not use (8 atoms): 9 s on 4 vCPUs (AMD EPYC).", "r²SCAN single point, 10 runs (8 atoms): from 10 s (128 k-points, spin-polarised) to 48 s (1,156 k-points, spin-polarised) on 4 vCPUs (AMD EPYC), summing to 5.3 min.", "r²SCAN single point, 16 runs (16 atoms, spin-polarised): from 12 s to 42 s (both of those: 392 k-points, light settings) on 16 vCPUs (AMD EPYC), summing to 6.5 min.", "r²SCAN relaxation, 3 runs (spin-polarised): from 18 s (8 atoms, 507 k-points, 7 steps) to 49 s (16 atoms, 216 k-points, 10 steps) on 16 vCPUs (AMD EPYC), summing to 95 s.", "r²SCAN single point with band energies (16 atoms, 648 k-points, bands at 233 k-points, spin-polarised): 65 s on 16 vCPUs (AMD EPYC).", "Together these used 2.8 vCPU-hours."]}}